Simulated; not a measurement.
{"series": "The size of Rh on a site of Ti in metals", "what_changes": "the host", "about": "These values are gathered from the members' own records, and the series may have further members that aren't given here. A pair of members is compared in the methods that have both. The methods disagree on it if two put it in opposite orders, each by more than any stated margin, and it's otherwise too close to tell if one is within that margin. Signs are counted likewise. A percentage is null where the mean size is within the margin. Agreement between methods doesn't show that they're right.", "quantities": [{"quantity": "the relaxation volume, in Å³", "methods_and_checks": ["Plane-wave PAW DFT, from supercells' stresses, with each method on its own lattice. On about 4×4×4 k-points the main method (PBEsol, or RPBE in Fe, Co and Ni) missed 63 measured volumes of solutes and vacancies in elemental metals by just over 25% of their mean size on average, with every clear sign right, which narrowly fails a mark that was set beforehand. It was worst in iron and for both vacancies that were checked, whose contractions came out about twice the measured ones. No compound was checked. The series' departures from straight lines depend on the k-mesh, and are unsure."], "members": [{"member": "C54 TiSi2", "PBEsol": -4.1, "r²SCAN": -4.2, "RPBE": -3.9}, {"member": "rock-salt TiC", "PBEsol": -0.5, "r²SCAN": -0.5, "RPBE": -0.4}, {"member": "rock-salt TiN", "PBEsol": 1.7, "r²SCAN": 1.8, "RPBE": 2.1}], "agreement": {"margin": 0.7, "all methods": {"on_each_member's_sign": {"agree": 2, "disagree": 0, "too_close_to_tell": 1}, "on_each_pair's_order": {"agree": 3, "disagree": 0}}, "r²SCAN against PBEsol": {"on_each_member's_sign": {"agree": 2, "disagree": 0, "too_close_to_tell": 1}, "on_each_pair's_order": {"agree": 3, "disagree": 0}, "mean_difference": 0.0, "mean_absolute_difference_as_percent_of_the_mean_size": 3.2, "mean_absolute_difference_in_changes_between_members_as_percent_of_their_mean_size": 3.4}, "RPBE against PBEsol": {"on_each_member's_sign": {"agree": 2, "disagree": 0, "too_close_to_tell": 1}, "on_each_pair's_order": {"agree": 3, "disagree": 0}, "mean_difference": 0.233, "mean_absolute_difference_as_percent_of_the_mean_size": 11.1, "mean_absolute_difference_in_changes_between_members_as_percent_of_their_mean_size": 5.2}}}]}